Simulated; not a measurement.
{"formula": "LaFe3(BO3)4", "space_group": "R32", "property": "lattice thermal conductivity", "of": {"temperature_K": 600}, "method": {"name": "the phonons' Boltzmann equation with three-phonon, four-phonon and isotope scattering but none by spins, and wave-like tunnelling between branches, on forces from r²SCAN+U", "program": "The DFT code, phono3py 4.13 and FourPhonon 1.3, with our own scripts for the force constants", "known_error": "In our test of r²SCAN near 300 K on 7 crystals with such strongly damped phonons, it was typically a factor of 1.4 from the measured value, and mostly too low. None of those was a metal or a magnet, or held hydrogen."}, "notes": ["The conductivity is a mean over directions, for the perfect lattice as it is at 0 K, whether or not that survives to this temperature.", "The force constants were fitted to the forces in 36 randomly displaced supercells, with Born charges found by perturbation theory with PBEsol+U, on the crystal as relaxed in that, with a U of 3.5 eV on Fe.", "The forces are those of the antiferromagnetic state that was calculated, at 0 K. Heat that the spins carry is left out, and so is their scattering of phonons. That scattering would lower the lattice's part, above all where the spins are disordered. In our test at 300 K, MnF₂, MnO and MnTe, and NiO and Fe₂O₃ with a U, came out at 0.7 to 1.4 times their measured conductivities, but Cr₂O₃ at 3.4 times.", "The strongest bonds set the cubic forces' share, which says little of a loosely held atom.", "The carriers' medians are weighted by the heat that each mode carries, and that of the free path needn't be the product of the other two. These medians follow whichever modes still carry the heat, so more scattering can raise them.", "Branches are counted from the lowest at each wavevector.", "The phonons' mesh has 375 wavevectors, and a listed mode's share of the heat is that of all its equivalent wavevectors together. The modes nearest Γ also stand for the longer waves that the mesh misses, so their shares, and those of the lowest frequencies, depend on the mesh. The four-phonon rates are sampled at random, so the lifetime and share of a mode that is scattered mostly that way can be far off.", "Tunnelling between branches is in the conductivity, and is left out of the shares of the heat and of the medians.", "The grains' walls are taken to scatter every phonon. The values by axis within one grain have the bulk crystal's tunnelling.", "An element's sites are numbered in the order in which the structure lists them.", "The heat capacity and the diffusivity too are the vibrations' alone.", "Wavevectors q are in the reciprocal axes of the conventional cell.", "The remaining notes are on the crystal's structure and ground state.", "In our tests on oxides, the gap in r²SCAN with a U missed measured ones by 0.5 eV on average, and was about as often too wide as too narrow.", "r²SCAN+U can choose the wrong magnetic order, or give one to a crystal that really has none."], "caution": "Some of these results are doubtful; see the notes after them.", "structure": {"cell": {"a": 9.643, "c": 7.686}, "sites": [["La", "3a", 0, 0, 0], ["Fe", "9d", 0.5507, 0, 0], ["B", "3b", 0, 0, 0.5], ["B", "9e", 0.4458, 0, 0.5], ["O", "9e", 0.5891, 0, 0.5], ["O", "9e", 0.8565, 0, 0.5], ["O", "18f", 0.026, 0.2163, 0.1879]], "relaxed_in": "r²SCAN+U (U = 2.5 eV on Fe)", "starting_structure": "a measured one from the Crystallography Open Database"}, "values": {"conductivity_W_per_m_K": 2.3, "conductivity_by_axis_W_per_m_K": {"a": 2.4, "b": 2.4, "c": 2.0}, "isotopically_pure_conductivity_W_per_m_K": 2.3, "conductivity_in_100_nm_grains_W_per_m_K": 2.2, "conductivity_by_axis_within_one_100_nm_grain_W_per_m_K": {"a": 2.3, "b": 2.3, "c": 1.9}, "frequency_below_which_heat_is_carried_in_100_nm_grains_cm-1": {"50%": 99, "90%": 267}, "percent_of_heat_by_the_lowest_three_branches_in_100_nm_grains": 43, "lattice_thermal_diffusivity_mm2_per_s": 0.67, "isochoric_heat_capacity_MJ_per_m3_K": 3.42, "heat_carriers": {"median_free_path_nm": 4.0, "median_speed_km_per_s": 2.7, "median_lifetime_ps": 1.5, "percent_of_heat_capacity_that_carries_half_the_heat": 2.3}, "frequency_below_which_heat_is_carried_cm-1": {"50%": 91, "90%": 257}, "percent_of_heat_by_frequency_cm-1": {"0 to 50": 21, "50 to 100": 32, "100 to 150": 22, "150 to 200": 8, "200 to 250": 7, "250 to 300": 3, "300 to 350": 1, "350 to 400": 1, "400 to 450": 1, "over 450": 4}, "percent_of_heat_by_branch": {"1": 18, "2": 21, "3": 6, "4": 11, "5": 9, "6": 8, "7 to 60": 27}, "modes_that_carry_the_most_heat": [{"branch": 2, "at": "q = (1/5, 0, 0)", "equivalent_wavevectors": 6, "frequency_cm-1": 32, "speed_km_per_s": 3.9, "lifetime_ps": 9.1, "percent_of_heat": 5.1}, {"branch": 1, "at": "q = (1/5, 0, 0)", "equivalent_wavevectors": 6, "frequency_cm-1": 25, "speed_km_per_s": 3.3, "lifetime_ps": 8.7, "percent_of_heat": 3.5}, {"branch": 4, "at": "q = (1/5, 0, 0)", "equivalent_wavevectors": 6, "frequency_cm-1": 60, "speed_km_per_s": 5.4, "lifetime_ps": 2.6, "percent_of_heat": 2.8}, {"branch": 2, "at": "q = (1/5, 0, 1/5)", "equivalent_wavevectors": 6, "frequency_cm-1": 42, "speed_km_per_s": 2.9, "lifetime_ps": 6.6, "percent_of_heat": 2.0}, {"branch": 1, "at": "q = (0, 0, 1/5)", "equivalent_wavevectors": 2, "frequency_cm-1": 30, "speed_km_per_s": 3.3, "lifetime_ps": 10, "percent_of_heat": 1.7}, {"branch": 2, "at": "q = (0, 0, 1/5)", "equivalent_wavevectors": 2, "frequency_cm-1": 30, "speed_km_per_s": 3.4, "lifetime_ps": 9.1, "percent_of_heat": 1.6}, {"branch": 2, "at": "q = (0, 1/5, 1/5)", "equivalent_wavevectors": 6, "frequency_cm-1": 47, "speed_km_per_s": 3.5, "lifetime_ps": 3.6, "percent_of_heat": 1.6}, {"branch": 5, "at": "q = (1/5, 0, 1/5)", "equivalent_wavevectors": 6, "frequency_cm-1": 91, "speed_km_per_s": 4.5, "lifetime_ps": 2.0, "percent_of_heat": 1.4}], "heat_capacity_weighted_anharmonic_linewidth_percent_of_frequency": 4.6, "cubic_forces_at_classical_thermal_displacements_percent_of_harmonic": 19, "four_phonon_percent_of_heat_carrying_phonons_scattering": 27, "tunnelling_percent_of_conductivity": 36}, "ground_state": {"method": "r²SCAN+U", "program": "dft", "energy_above_hull_meV_per_atom": 15, "magnetic_order": "antiferromagnetic"}, "notes_on_the_results": {"notes": ["The conductivity would be 32% higher without four-phonon scattering, and unchanged in the relaxation-time approximation.", "Our own correction for the longest sound waves, which phono3py's mesh samples poorly, gives 6% of the conductivity.", "Tunnelling isn't calculated again for the mean values without four-phonon scattering, with one isotope of each element and in grains, but is held at 0.83 W/(m K).", "By the fitted force constants, the lowest optical mode at Γ is 32 cm⁻¹, with 46% of its kinetic energy on La, 38% on O (18% on O3 and 17% on O1) and 13% on Fe; and the lowest mode of the waves that double the cell, at q = (1/2, 0, 1/2), is 42 cm⁻¹, with 65% of its kinetic energy on La, 22% on O (15% on O3) and 11% on Fe. Under 40 cm⁻¹ the fit can be off by tens of cm⁻¹, and can hide a weak instability.", "At 600 K its phonons are strongly damped. Heat then also shifts their frequencies, which is left out, and can change the value by a third or more.", "A separate calculation of its harmonic spectrum, by frozen waves, found no imaginary mode at its own wavevectors."]}, "run_times": {"this_property": ["Drawing of randomly displaced supercells: 3 s on 4 vCPUs (Intel Xeon).", "r²SCAN+U single point, 40 runs (spin-polarised): from 18 s (120 atoms, 2 k-points) to 3.2 min (200 atoms, 2×2×2 k-mesh) on 16 vCPUs (AMD EPYC), summing to 31 min.", "PBEsol+U single point (40 atoms, 3×3×3 k-mesh, spin-polarised): 14 s on 4 vCPUs (AMD EPYC).", "PBEsol+U single point (40 atoms, 108 k-points, spin-polarised): 19 s on 16 vCPUs (AMD EPYC).", "PBEsol+U relaxation (40 atoms, 3×3×3 k-mesh, spin-polarised, 6 steps): 24 s on 16 vCPUs (AMD EPYC).", "PBEsol+U single point with band energies, 3 runs (40 atoms, 108 k-points, spin-polarised): from 22 s (bands at 7 k-points) to 47 s (bands at 43 k-points) on 16 vCPUs (AMD EPYC), summing to 1.8 min.", "PBEsol+U DFPT permittivity and Born charges with their ground state (40 atoms, 50 k-points, 72-point k-mesh for the field's response in a reduced basis, spin-polarised): 9.3 min on 16 vCPUs (AMD EPYC).", "phono3py and FourPhonon, phonon Boltzmann transport with three-phonon scattering and randomly sampled four-phonon processes, after a fit of force constants to given forces (20 atoms, 375 three-phonon q-points): 5.2 min on 16 vCPUs (Intel Xeon).", "Together these used 13 vCPU-hours."]}}